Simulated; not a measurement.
{"formula": "Cu2P2O7", "space_group": "C2/c", "property": "lattice thermal conductivity", "of": {"temperature_K": 300}, "method": {"name": "the phonons' Boltzmann equation with three-phonon, four-phonon and isotope scattering but none by spins, and wave-like tunnelling between branches, on forces from r²SCAN", "program": "The DFT code, and phono3py 4.13, with our own scripts for the force constants, the four-phonon rates and the isotopes' scattering", "known_error": "In our test of r²SCAN near 300 K on 44 crystals that are bonded in three dimensions, it lay typically 13% above single crystals' measured values and 50% above polycrystals', and one in ten was off by a factor of 2. None of those was a metal or a magnet, or held hydrogen. Our first tests had four-phonon rates from the quartic constants alone. With this record's method, on r²SCAN's or r²SCAN+rVV10's forces from the DFT code, 68 crystals' conductivities near 300 K lay a median of 12% above their measured values, and missed them by a factor of 1.3 on average. Most of those have no molecular ion."}, "notes": ["The conductivity is a mean over directions, for the perfect lattice as it is at 0 K, whether or not that survives to this temperature.", "The force constants were fitted to the forces in 36 randomly displaced supercells, with Born charges found by perturbation theory with PBEsol+U, on the crystal as relaxed in that, with a U of 7 eV on Cu.", "The forces are those of the antiferromagnetic state that was calculated, at 0 K. Heat that the spins carry is left out, and so is their scattering of phonons. That scattering would lower the lattice's part, above all where the spins are disordered. In our test at 300 K, MnF₂, MnO and MnTe, and NiO and Fe₂O₃ with a U, came out at 0.7 to 1.4 times their measured conductivities, but Cr₂O₃ at 3.4 times.", "The strongest bonds set the cubic forces' share, which says little of a loosely held atom.", "The carriers' medians are weighted by the heat that each mode carries, and that of the free path needn't be the product of the other two. These medians follow whichever modes still carry the heat, so more scattering can raise them.", "The carriers' speed along a direction is only its part that way, and the figures that name no direction are of the mean.", "Branches are counted from the lowest at each wavevector.", "The phonons' mesh has 250 wavevectors, and a listed mode's share of the heat is that of all its equivalent wavevectors together. The modes nearest Γ also stand for the longer waves that the mesh misses, so their shares, and those of the lowest frequencies, depend on the mesh.", "Tunnelling between branches is in the conductivity, and is left out of the shares of the heat and of the medians.", "The grains' walls are taken to scatter every phonon. The values by axis within one grain have the bulk crystal's tunnelling.", "An element's sites are numbered in the order in which the structure lists them.", "The heat capacity and the diffusivity too are the vibrations' alone.", "Wavevectors q are in the reciprocal axes of the conventional cell.", "The remaining notes are on the crystal's structure and ground state.", "r²SCAN can choose the wrong magnetic order, or give one to a crystal that really has none."], "caution": "The crystal's structure or ground state is in some doubt; see the notes after the results.", "structure": {"cell": {"a": 7.034, "b": 8.111, "c": 9.225, "beta": 110.72}, "sites": [["Cu", "8f", 0.0244, 0.1867, 0.4915], ["P", "8f", 0.1925, 0.4887, 0.7067], ["O", "4e", 0, 0.5599, 0.25], ["O", "8f", 0.1277, 0.0009, 0.137], ["O", "8f", 0.164, 0.3509, 0.121], ["O", "8f", 0.2229, 0.3432, 0.6134]], "relaxed_in": "r²SCAN", "starting_structure": "a measured one from the Crystallography Open Database"}, "values": {"conductivity_W_per_m_K": 3.8, "conductivity_by_axis_W_per_m_K": {"a": 2.6, "b": 4.4, "c": 3.3}, "principal_conductivities_W_per_m_K": [1.9, 4.4, 5.1], "isotopically_pure_conductivity_W_per_m_K": 3.8, "conductivity_in_100_nm_grains_W_per_m_K": 3.1, "conductivity_by_axis_within_one_100_nm_grain_W_per_m_K": {"a": 2.0, "b": 3.7, "c": 2.7}, "frequency_below_which_heat_is_carried_in_100_nm_grains_cm-1": {"50%": 96, "90%": 275}, "percent_of_heat_by_the_lowest_three_branches_in_100_nm_grains": 44, "lattice_thermal_diffusivity_mm2_per_s": 1.5, "isochoric_heat_capacity_MJ_per_m3_K": 2.45, "heat_carriers": {"median_free_path_nm": 9.9, "median_speed_km_per_s": 2.8, "median_lifetime_ps": 3.7, "percent_of_heat_capacity_that_carries_half_the_heat": 1.7}, "heat_carriers_along_the_best_direction": {"median_speed_km_per_s": 2.1, "median_lifetime_ps": 3.6, "percent_of_heat_capacity_that_carries_half_the_heat": 0.98}, "heat_carriers_along_the_worst_direction": {"median_speed_km_per_s": 1.7, "median_lifetime_ps": 6.5, "percent_of_heat_capacity_that_carries_half_the_heat": 0.44}, "frequency_below_which_heat_is_carried_cm-1": {"50%": 75, "90%": 245}, "percent_of_heat_by_frequency_cm-1": {"0 to 50": 28, "50 to 100": 32, "100 to 150": 13, "150 to 200": 10, "200 to 250": 7, "250 to 300": 2, "300 to 350": 3, "over 350": 5}, "percent_of_heat_by_branch": {"1": 14, "2": 25, "3": 15, "4": 4, "5": 2, "6": 3, "7 to 66": 38}, "modes_that_carry_the_most_heat": [{"branch": 2, "at": "q = (0, 1/5, 1/5)", "equivalent_wavevectors": 4, "frequency_cm-1": 45, "speed_km_per_s": 4.0, "lifetime_ps": 26, "percent_of_heat": 5.0}, {"branch": 3, "at": "q = (0, 0, 1/5)", "equivalent_wavevectors": 2, "frequency_cm-1": 58, "speed_km_per_s": 7.7, "lifetime_ps": 10, "percent_of_heat": 3.8}, {"branch": 2, "at": "q = (1/5, 0, −1/5)", "equivalent_wavevectors": 2, "frequency_cm-1": 27, "speed_km_per_s": 2.9, "lifetime_ps": 45, "percent_of_heat": 3.0}, {"branch": 2, "at": "q = (0, 1/5, 0)", "equivalent_wavevectors": 2, "frequency_cm-1": 39, "speed_km_per_s": 4.7, "lifetime_ps": 16, "percent_of_heat": 2.4}, {"branch": 2, "at": "q = (1/5, 1/5, 0)", "equivalent_wavevectors": 4, "frequency_cm-1": 51, "speed_km_per_s": 3.6, "lifetime_ps": 14, "percent_of_heat": 2.4}, {"branch": 2, "at": "q = (0, 0, 1/5)", "equivalent_wavevectors": 2, "frequency_cm-1": 35, "speed_km_per_s": 4.6, "lifetime_ps": 18, "percent_of_heat": 2.3}, {"branch": 2, "at": "q = (1/5, 1/5, −1/5)", "equivalent_wavevectors": 4, "frequency_cm-1": 47, "speed_km_per_s": 4.0, "lifetime_ps": 11, "percent_of_heat": 2.3}, {"branch": 1, "at": "q = (0, 0, 1/5)", "equivalent_wavevectors": 2, "frequency_cm-1": 24, "speed_km_per_s": 3.2, "lifetime_ps": 35, "percent_of_heat": 2.2}], "heat_capacity_weighted_anharmonic_linewidth_percent_of_frequency": 2.4, "cubic_forces_at_classical_thermal_displacements_percent_of_harmonic": 14, "four_phonon_percent_of_heat_carrying_phonons_scattering": 14, "tunnelling_percent_of_conductivity": 12}, "ground_state": {"method": "r²SCAN", "program": "dft", "energy_above_hull_meV_per_atom": 0, "magnetic_order": "antiferromagnetic"}, "notes_on_the_results": {"notes": ["The isotopes' scattering is by Tamura's formula, with each atom's density of modes from our own sum over 15,151 wavevectors, in place of phono3py's widths.", "The four-phonon rates are our own sum of the golden rule. Beside the quartic constants, their amplitude has the cubic ones in second order, which cancel much of the quartic term where stiff bonds swing.", "Resonances, which the three-phonon rates already count, are subtracted from the four-phonon ones, and a rate that then falls below zero is set to zero.", "The direction of the lowest principal value lies 27° from a.", "The conductivity would be 16% higher without four-phonon scattering, and 1% lower in the relaxation-time approximation.", "Our own correction for the longest sound waves, which phono3py's mesh samples poorly, gives 12% of the conductivity.", "Tunnelling isn't calculated again for the mean values without four-phonon scattering, with one isotope of each element and in grains, but is held at 0.45 W/(m K).", "By the fitted force constants, the lowest optical mode at Γ is 74 cm⁻¹, with 57% of its kinetic energy on O (27% on O3 and 25% on O1) and 33% on Cu; and the lowest mode of the waves that double the cell, at q = (1/2, 1/2, 1/2), is 48 cm⁻¹, with 54% of its kinetic energy on O (22% on O3 and 21% on O1) and 40% on Cu.", "A separate calculation of its harmonic spectrum, by frozen waves, found no imaginary mode at its own wavevectors.", "The remaining notes are on the crystal's structure and ground state.", "Without a U, the gap in r²SCAN of a compound with moments on an open d shell can be several times too narrow."]}, "run_times": {"this_property": ["Drawing of randomly displaced supercells: 4 s on 4 vCPUs (AMD EPYC).", "r²SCAN single point, 40 runs (spin-polarised): from 46 s (132 atoms, 4 k-points) to 5.5 min (220 atoms, 9 k-points) on 16 vCPUs (AMD EPYC), summing to 77 min.", "PBEsol+U single point, 3 runs (44 atoms, spin-polarised): from 11 s (24 k-points) to 31 s (80 k-points) on 16 vCPUs (AMD EPYC), summing to 57 s.", "PBEsol+U search for the lowest filling of the orbitals (44 atoms, 6 k-points, spin-polarised, light settings): 69 s on 4 vCPUs (AMD EPYC).", "PBEsol+U relaxation (44 atoms, 24 k-points, spin-polarised, 8 steps): 33 s on 16 vCPUs (AMD EPYC).", "PBEsol+U single point with band energies, 2 runs (44 atoms, 80 k-points, spin-polarised): 56 s (bands at 61 k-points) and 71 s (bands at 74 k-points) on 16 vCPUs (AMD EPYC).", "PBEsol+U DFPT permittivity and Born charges with their ground state (44 atoms, 30 k-points, 48-point k-mesh for the field's response in a reduced basis, spin-polarised): 13 min on 16 vCPUs (AMD EPYC).", "phono3py and our own script, phonon Boltzmann transport with three-phonon scattering and randomly sampled four-phonon processes, after a fit of force constants to given forces (22 atoms, 250 three-phonon q-points): 15 min on 16 vCPUs (AMD EPYC).", "Together these used 29 vCPU-hours."]}}